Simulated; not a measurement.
{"formula": "RbNaZrS3", "space_group": "C2/c", "property": "relaxed structure and formation energy", "method": {"name": "r²SCAN+rVV10", "program": "dft", "known_error": "On compounds with a large volume per atom in our tests, it missed measured formation enthalpies by 0.06 eV per atom and volumes by 1.7% on average. Its competing phases and elements may have used any of our builds. Put on one zero, their energies agreed within 0.13 meV per atom in nine of ten, but about one magnetic run in fifty ended in another state."}, "notes": ["A learned potential took the relaxation's first steps, and DFT finished it. No distortion of lower symmetry was looked for, except any that an order of spins or orbitals brings, so the crystal may be unstable against one.", "The hull is built from a list of measured and predicted phases of these elements, in the same method. Most of those were relaxed by a learned potential and then loosely by DFT, which in a few left the potential's cell as it was.", "In our tests the cohesive energies of 22 transition metals missed by 0.4 eV per atom on average, and a compound carries its elements' errors in proportion.", "A label such as S1 counts that element's sites, in the structure's order.", "Our list of phases has no other structure of this formula, so none was compared.", "The gap in r²SCAN+rVV10 is typically 20 to 30% too narrow, by our tests."], "structure": {"cell": {"a": 7.032, "b": 13.678, "c": 6.835, "beta": 101.37}, "sites": [["Rb", "4e", 0, 0.2437, 0.25], ["Na", "4e", 0, 0.9249, 0.25], ["Zr", "4e", 0, 0.5544, 0.25], ["S", "4e", 0, 0.727, 0.25], ["S", "8f", 0.2329, 0.4599, 0.5011]], "relaxed_in": "r²SCAN+rVV10", "before_relaxation": {"source": "a calculated one, made by putting other elements into a structure from the Materials Project or the Crystallography Open Database and relaxing it with the learned potential PET-OMat", "space_group": "C2/c", "cell": {"a": 7.182, "b": 13.842, "c": 6.903, "beta": 100.29}, "sites": [["Rb", "4e", 0, 0.2444, 0.25], ["Na", "4e", 0, 0.925, 0.25], ["Zr", "4e", 0, 0.5542, 0.25], ["S", "4e", 0, 0.7253, 0.25], ["S", "8f", 0.2296, 0.4637, 0.5004]]}}, "values": {"formation_energy_eV_per_atom": -1.695, "energy_above_hull_meV_per_atom": 34, "cohesive_energy_eV_per_atom": 4.56, "band_gap_eV": 2.3, "gap_is_direct": false, "least_direct_gap_eV": 2.36, "density_g_per_cm3": 3.05, "volume_Å3_per_atom": 26.85, "magnetic_order": "none", "dimensions_of_bonding": 3, "is_polar": false, "nearest_neighbours_Å": {"Zr–S": 2.36, "Na–S": 2.71, "Rb–S": 3.44}, "neighbours": {"Rb": "8 S at 3.44 to 3.64 Å [RbS₈ cube]", "Na": "5 S (1 at 2.71, 2 at 2.76 and 2 at 2.82 Å) [NaS₅ trigonal bipyramid]", "Zr": "5 S (1 at 2.36, 2 at 2.49 and 2 at 2.59 Å) [ZrS₅ trigonal bipyramid]", "S1": "1 Zr at 2.36 Å, 1 Na at 2.71 Å and 4 Rb (2 at 3.44 and 2 at 3.52 Å)", "S2": "2 Zr at 2.49 and 2.59 Å, 2 Na at 2.76 and 2.82 Å and 2 Rb at 3.59 and 3.64 Å"}, "shortest_distances_of_other_pairs_Å": {"Zr–Zr": 3.73, "Na–Zr": 3.94, "Na–Na": 3.99}, "lowest_mixture_of_other_formulas": [{"formula": "Na2ZrS3", "space_group": "C2/m", "share_of_atoms": 0.5, "formation_energy_eV_per_atom": -1.724, "structure_is_from": "the Materials Project"}, {"formula": "Rb2ZrS3", "space_group": "C2/c", "share_of_atoms": 0.5, "formation_energy_eV_per_atom": -1.735, "structure_is_from": "Alexandria"}], "energy_above_that_mixture_meV_per_atom": 34}, "notes_on_the_results": {"notes": ["Through its 5 S, Na shares edges with 2 Na and 2 Zr, and corners with 5 Zr. Through its 5 S, Zr shares edges with 2 Na and 2 Zr, and corners with 5 Na. That count leaves out Rb.", "The formation energy is relative to bcc Rb, bcc Na, ω-Zr (lower in r²SCAN+rVV10 than its usual form) and orthorhombic S₈.", "No moments survive from a start with parallel spins.", "The band gap is indirect, from Γ to a point near k = (0.16, 0.99, 0.21). The least direct gap lies at Γ. Here k is in the reciprocal axes of the conventional cell."]}, "run_times": {"relaxation_and_ground_state": ["The learned potential PET-MAD, first guess at the structure, which DFT may not use (12 atoms): 13 s on 4 vCPUs (AMD EPYC).", "r²SCAN+rVV10 single point, 2 runs (12 atoms): 12 s (32 k-points, spin-polarised) and 12 s (135 k-points) on 4 vCPUs (Intel Xeon 6975P-C).", "r²SCAN+rVV10 relaxation (12 atoms, 32 k-points, 6 steps): 9 s on 16 vCPUs (AMD EPYC).", "r²SCAN+rVV10 single point with band energies, 2 runs (12 atoms, 32 k-points): 4 s (bands at 20 k-points) and 6 s (bands at 80 k-points) on 16 vCPUs (AMD EPYC).", "r²SCAN+rVV10 single point with band energies (12 atoms, 32 k-points, bands at 15 k-points): 9 s on 4 vCPUs (AMD EPYC).", "Together these used 8.1 vCPU-minutes."]}}